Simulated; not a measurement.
{"formula": "AgPdZr2F11", "space_group": "C2/m", "property": "vacancy", "of": {"defect": "Pd vacancy", "charge": 0}, "method": {"name": "r²SCAN supercell, relaxed in a fixed cell", "program": "dft", "known_error": "In 25 pure metals the vacancy's energy was 0.3 eV from the measured one on average and up to 1.1 eV off, and five vacancies other than O's in compounds with a gap were 0.2 to 1.1 eV too low; no alloy or metallic compound was checked, and of magnetic compounds only two oxides, whose O vacancies were 0.3 and 0.9 eV too high."}, "notes": ["Only the neutral defect was calculated, though in a crystal with a gap a charged one may cost less.", "The remaining notes are on the crystal's structure and ground state.", "r²SCAN can choose the wrong magnetic order, or give one to a crystal that really has none."], "caution": "The crystal's structure or ground state is in some doubt; see the notes after the results.", "structure": {"cell": {"a": 9.461, "b": 6.992, "c": 7.842, "beta": 116.26}, "sites": [["Ag", "2a", 0, 0, 0], ["Pd", "2c", 0, 0, 0.5], ["Zr", "4i", 0.4931, 0, 0.7638], ["F", "2d", 0, 0.5, 0.5], ["F", "4g", 0, 0.3361, 0], ["F", "4i", 0.2555, 0, 0.6539], ["F", "4i", 0.2767, 0, 0.1078], ["F", "8j", 0.0171, 0.2151, 0.3081]], "relaxed_in": "r²SCAN", "starting_structure": "a measured one from the Crystallography Open Database"}, "values": {"formation_energy_with_its_atom_put_in_its_element_eV": null, "element_as": null, "change_of_net_moment_muB": null}, "ground_state": {"method": "r²SCAN", "program": "dft", "energy_above_hull_meV_per_atom": 22, "magnetic_order": "antiferromagnetic"}, "notes_on_the_results": {"notes": ["Its energy isn't settled. The electrons or holes that it frees crowd the bands of so small a supercell, which can make its energy far too high. In a supercell of 90 atoms that repeats every 10.5 Å, the calculation gave 0.96 eV for the vacancy, against fcc Pd (space group Fm-3m, ferromagnetic in r²SCAN, unlike the real metal; the moments lower that metal by about 10 meV per Pd atom). That is after 1.43 eV was taken off, by an estimate, for electrons or holes that crowd the bands. A lone vacancy's energy in this crystal may be very different, so nothing here counts as a value. A learned potential (PET-OMat) gave DFT its first guess. Four further starting structures for DFT had a new bond between two of the vacancy's anions. Those gave no clearly lower form.", "The remaining notes are on the crystal's structure and ground state.", "Without a U, the gap in r²SCAN of a compound with moments on an open d shell can be several times too narrow."]}, "run_times": {"this_property": ["The learned potential PET-OMat, relaxations of a supercell with a vacancy (89 atoms, 1 defect position): 2.6 min on 16 vCPUs (AMD EPYC).", "r²SCAN relaxation in a fixed cell, 10 runs (8 k-points, spin-polarised): from 1.8 min (89 atoms, 11 steps) to 9.2 min (89 atoms, 15 steps) on 16 vCPUs, summing to 44 min.", "r²SCAN single point, 12 runs (spin-polarised): from 9 s (30 atoms, 36 k-points) to 2.9 min (89 atoms, 8 k-points) on 16 vCPUs, summing to 20 min.", "Together these used 18 vCPU-hours.", "Its runs, timed or not, include those on the perfect crystal, but not any shared ones behind its element's energy."]}}